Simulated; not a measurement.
{"formula": "AuGa2", "space_group": "Fm-3m", "property": "the thermal expansion, the Grüneisen parameter, and the volume and bulk modulus when warm", "method": {"name": "quasi-harmonic phonons, starting from the crystal as relaxed in r²SCAN", "program": "The DFT code; the learned potential PET-OMAD; the learned potential PET-MAD; the learned potential PET-OMat", "settings": {"functional": "PBEsol", "axes": false}, "run_in": "PBEsol", "by_quantity": ["bulk modulus: PBEsol, Reuss's bound at 300 K, on the crystal relaxed again in that", "Grüneisen parameter, linear thermal expansion: PBEsol, quasi-harmonic to first order, at 300 K, on the crystal relaxed again in that", "heat capacity: PBEsol, quasi-harmonic to first order, at constant pressure, with the electrons' part, if any, at 300 K, on the crystal relaxed again in that", "mean linear thermal expansion: PBEsol, quasi-harmonic to first order, on the crystal relaxed again in that"], "in_general": "Phonons at a few wavevectors are calculated with the crystal pulled and pushed, after relaxing it in the chosen functional. Grüneisen's relation gives the expansion, at the volume of 0 K. Further anharmonicity and magnetic disorder are left out. For 50 simple crystals at 300 K, PBEsol and r²SCAN were typically 5–10% off measurement, and one time in ten a quarter off (Adachi, 2009; Corruccini and Gniewek, 1961; others). The DFT code gives the forces and stresses. Our own scripts take the compliance and the phonons by finite differences, and sum over the modes. Learned potentials, on structures that they relaxed, usually guide the choice of wavevectors and swelling.", "caveats": ["Learned potentials only chose its wavevectors and screened its stability.", "Here the full approximation takes each frequency as a straight line in the strain. In our test on seven cubic crystals, a fifth to a third of its rise over the first-order value came from that simplification.", "This first-order formula was chosen here over the full quasi-harmonic one because it matched measured expansions better, and this crystal may have been among those compared."]}, "structure": {"cell": {"a": 6.099}, "sites": [["Au", "4a", 0, 0, 0], ["Ga", "8c", 0.25, 0.25, 0.25]], "relaxed_in": "r²SCAN", "starting_structure": "a measured one from the Crystallography Open Database"}, "values": {"mean_linear_thermal_expansion_at_300_K_by_PBEsol_in_10⁻⁶/K": 15.1, "mean_linear_thermal_expansion_from_300_to_1000_K_by_PBEsol_in_10⁻⁶/K": 15.6, "mean_Grüneisen_parameter_at_300_K_by_PBEsol": 1.78, "thermal_pressure_coefficient_at_300_K_by_PBEsol_in_MPa/K": 3.83, "Reuss_bulk_modulus_at_300_K_by_PBEsol_in_GPa": "80.5 (and 86.6 at 0 K without vibrations)", "heat_capacity_at_constant_pressure_at_300_K_by_PBEsol_in_J/(K·mol_of_atoms)": 25.0, "volume_at_300_K_with_vibrations_by_PBEsol_in_Å³_per_atom": "19.04 (and 18.77 without them)", "mean_linear_thermal_expansion_at_300_K_in_the_full_quasi-harmonic_approximation_by_PBEsol_in_10⁻⁶/K": 16.8, "share_of_the_positive_part_of_the_expansion_at_300_K_that_modes_with_a_negative_Grüneisen_parameter_cancel_by_PBEsol_in_%": 3}, "notes_on_the_results": {"notes": ["Thermal expansion, quasi-harmonic to first order, in the DFT code with PBEsol, after relaxing the crystal again in that method, to 18.77 Å³ per atom. The phonons are frozen waves at 5 special wavevectors, in supercells of up to 12 atoms, with the crystal pulled and pushed by up to 0.8%. The wavevectors were chosen by the learned potentials PET-OMAD and PET-MAD, which give 15.0 and 13.7 × 10⁻⁶/K for the mean coefficient, on structures that the potentials relaxed and DFT didn't. In our tests such a set typically missed a denser one's mean coefficient by 1%, and one time in ten by 4%.", "At 300 K the mean linear coefficient is 15.1 × 10⁻⁶/K. The mean coefficient is 11.3 at 100 K, 14.4 at 200 K, 15.4 at 400 K, 15.5 at 500 K, 15.7 at 700 K and 15.9 at 1000 K, and averages 15.6 from 300 to 1000 K. By 1300 K its mean length has changed by over 1.7%, beyond which this first-order theory isn't trusted. At face value, and if the crystal stays solid, it gives 16.0 at 1300 K. The modes and the stiffness are kept as at 0 K, so a real crystal's coefficient usually rises further when hot.", "At 300 K the coefficient is the mean Grüneisen parameter, 1.78, times the heat capacity, 2.15 J/(K cm³), over three times the bulk modulus, 84.7 GPa by Reuss's bound, all at the volume that zero-point motion gives at 0 K. The first two multiply to the thermal pressure coefficient, by which the pressure rises at fixed volume: 3.83 MPa/K. The full quasi-harmonic approximation, which lets the crystal soften as it swells, gives 16.8 × 10⁻⁶/K, which is no surer. Here the full approximation takes each frequency as a straight line in the strain. In our test on seven cubic crystals, a fifth to a third of its rise over the first-order value came from that simplification.", "The lowest third of the modes, at 59 cm⁻¹ on average and with 72% of their kinetic energy on Au, have a Grüneisen parameter of 0.80, and add 2.3 × 10⁻⁶/K to the mean coefficient. For the middle third (127 cm⁻¹, 94% on Ga) those are 2.39 and 6.7, and for the highest (169 cm⁻¹, 79% on Ga) 2.20 and 6.0. In our test, a finer set of wavevectors typically moved such a parameter by under 0.1, but by up to 0.4, and a frequency by up to 6%. The electrons add 0.1 × 10⁻⁶/K to the mean coefficient. Modes with a negative Grüneisen parameter cancel 3% of what the rest adds.", "Zero-point motion changes the static crystal's volume by +0.46%, and warming to 300 K by a further +1.00%, which makes 19.04 Å³ per atom. That takes the bulk modulus from the static crystal's 86.6 GPa to 80.5. The heat capacity at 300 K is 24.4 J/(K·mol of atoms) at constant volume, and 25.0 at constant pressure. Of each, 0.2 is the electrons'.", "The calculated modes' frequencies follow, in cm⁻¹ at the volume of 0 K, with each one's Grüneisen parameter under an even pressure in brackets. At q = (1/4, 1/4, 1/4), which stands for 12.5% of the zone: 2 × 24 (−1.16), 69 (1.60), 133 (2.18), 2 × 135 (2.25), 2 × 158 (2.32), 161 (2.19). At q = (1/2, 0, 0), which stands for 12.5% of the zone: 2 × 36 (−0.43), 77 (2.19), 2 × 119 (2.34), 127 (2.17), 159 (2.05), 2 × 168 (2.23). At q = (3/4, 1/4, 1/4), which stands for 37.5% of the zone: 46 (−0.22), 61 (1.31), 87 (1.81), 118 (2.51), 120 (2.42), 139 (2.43), 171 (2.04), 173 (2.26), 175 (2.24). At q = (1/2, 1/2, 0), which stands for 25.0% of the zone: 36 (0.23), 60 (1.16), 81 (1.72), 115 (2.43), 126 (2.43), 151 (2.16), 161 (2.34), 165 (2.29), 175 (2.02). At W, which stands for 12.5% of the zone: 60 (0.83), 2 × 77 (1.53), 109 (2.70), 110 (2.73), 2 × 159 (2.32), 178 (1.90), 183 (2.26). Here q is in the reciprocal axes of the conventional cell.", "In DFT the crystal is stable at the wavevectors that were calculated, near the volume that zero-point motion gives it, and hasn't been tested elsewhere. The electrons are smeared by 0.25 eV, which can hide an instability that comes from states near the Fermi level. The crystal is stable throughout the zone in the learned potentials PET-OMAD, PET-MAD and PET-OMat, on structures that the potentials relaxed and DFT didn't. Left out are defects, melting and other changes of phase, and any anharmonicity beyond the modes' shift with strain."], "on_the_method": {"caveats": ["The wavevectors were chosen by the learned potentials PET-OMAD and PET-MAD, which give 15.0 and 13.7 × 10⁻⁶/K for the mean coefficient, on structures that the potentials relaxed and DFT didn't. In our tests such a set typically missed a denser one's mean coefficient by 1%, and one time in ten by 4%.", "For the middle third (127 cm⁻¹, 94% on Ga) those are 2.39 and 6.7, and for the highest (169 cm⁻¹, 79% on Ga) 2.20 and 6.0. In our test, a finer set of wavevectors typically moved such a parameter by under 0.1, but by up to 0.4, and a frequency by up to 6%."]}}, "run_times": {"this_calculation": ["PBEsol single point, 25 runs: from 3 s (3 atoms, 6×6×6 k-mesh) to 39 s (12 atoms, 128 k-points) on 4 vCPUs (AMD EPYC), summing to 8.6 min.", "PBEsol relaxation, 2 runs (3 atoms): 6 s (9×9×9 k-mesh, 4 steps) and 10 s (16×16×16 k-mesh, 5 steps) on 4 vCPUs (AMD EPYC).", "The learned potential PET-OMAD, relaxation, and quasi-harmonic phonons in supercells (3-atom unit cell): 33 s on 4 vCPUs (AMD EPYC).", "The learned potential PET-MAD, relaxation, and quasi-harmonic phonons in supercells (3-atom unit cell): 37 s on 4 vCPUs (AMD EPYC).", "The learned potential PET-OMat, relaxation, and quasi-harmonic phonons in supercells (3-atom unit cell): 30 s on 4 vCPUs (AMD EPYC).", "Together these used 42 vCPU-minutes."]}}